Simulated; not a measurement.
{"formula": "ZrO2", "space_group": "P4_2/nmc", "property": "a dopant's or impurity's charge states, levels and formation energy", "of": {"defect": "Ga on Zr's site"}, "series": ["Guests on Zr's site in ZrO2 (P4_2/nmc)", "Ga on Zr's site in different crystals"], "results": {"r²SCAN": {"method": {"name": "r²SCAN supercell at one k-point, searched from several starting structures in PBEsol, corrected for its size, and set against HSE06's band edges, with the energies of the states that are stable or nearly so from a larger supercell of 144 atoms", "program": "VASP 6.6.1 for the supercells and the alignment of the band edges, and our DFT code for the host's permittivities, gap in HSE06 and competing phases, with our own scripts for the search, the relaxations and the size correction", "known_error": "As it's run here, 23 levels of single acceptors were 0.20 eV from measured ones on average, or 48% of their mean depth, and mostly too deep. It gave no value for 1 more, which may be the harder ones. The tests of the method as it's run here weren't blind: the calculation, and our rules for which values count, were refined after results on those cases had been seen, though nothing was fitted to them. With earlier builds and no larger supercell, a blind test missed our pass mark on 15 acceptors, whose depths were 0.20 eV from measured ones on average (75% of the mean depth), and mostly too large. Formation energies were checked only for 8 interstitial 3d metals in Si, and were 0.43 eV (16%) from measured ones on average, and mostly too low.", "formation_energies": "They are VASP's, all lowered by 0.08 eV, which is our DFT code's difference from it on single points at a charge of −1, each with its own elements. That is because VASP's PAW files here are lighter."}, "values": {"host_band_gap_in_HSE06_eV": 5.71, "stable_charges": [1, -1, -3], "transition_levels": [{"charges": "+1/-1", "above_valence_band_eV": 1.42, "below_conduction_band_eV": 4.29}, {"charges": "-1/-3", "above_valence_band_eV": 5.43, "below_conduction_band_eV": 0.27}], "formation_energy_with_fermi_level_at_valence_band_top_eV": {"+1": 0.38, "0": 2.31, "-1": 3.22, "-2": 9.06, "-3": 14.09}, "formation_energy_with_fermi_level_in_mid_gap_eV": 0.36, "growth_for_these_energies": {"favours_the_defect": "most", "chemical_potentials_from_elements_at_0_K_eV": {"Ga": -3.57, "Zr": -8.96}, "in_equilibrium_with": ["O₂ gas at 1000 K and 1 bar", "solid Ga₂O₃ from the Materials Project"]}, "further_charges_may_be_stable": true}, "bader_charges": {"method": "Bader's partition of r²SCAN's density in our DFT code, on VASP's structures and spins, in units of e. They are usually much smaller than formal charges.", "by_the_cell's_charge": {"+1": {"guest": 2.0, "atom_that_it_replaces": 2.7, "nearest_neighbours": [{"element": "O", "count": 4, "mean_charge": -1.19, "in_the_perfect_crystal": -1.35}]}, "−1": {"guest": 1.98, "atom_that_it_replaces": 2.7, "nearest_neighbours": [{"element": "O", "count": 4, "mean_charge": -1.35, "in_the_perfect_crystal": -1.35}]}, "−3": {"guest": 0.94, "atom_that_it_replaces": 2.7, "nearest_neighbours": [{"element": "O", "count": 8, "mean_charge": -1.35, "in_the_perfect_crystal": -1.35}]}}}, "second_code": {"method": "Our DFT code repeated the stable states in r²SCAN as single points on VASP's structures and spins, with its own PAW files and its own energies of the elements. It then searched each for a lower electronic state, with the spin free and the atoms held. The structures, the band edges, any change in a larger supercell and any hydrogen-like estimate are taken from the first calculation, so those aren't checked.", "levels_above_valence_band": {"(+1/−1)": {"VASP_eV": 1.42, "dft_eV": 1.44, "difference_as_percent_of_the_gap": 0.3}, "(−1/−3)": {"VASP_eV": 5.43, "dft_eV": 5.44, "difference_as_percent_of_the_gap": 0.1}}, "formation_energy_from_the_elements_in_mid_gap": {"VASP_eV": 5.83, "dft_eV": 5.75, "difference_as_percent": -1.4}, "search_by_charge": {"+1": "It found no state more than 0.05 eV lower.", "−1": "It found no state more than 0.05 eV lower.", "−3": "It found no state more than 0.05 eV lower."}}}, "HSE06": {"method": {"name": "HSE06 supercell at one k-point, with the atoms relaxed from where r²SCAN left them after a search in PBEsol, and corrected for its size, with r²SCAN's changes of energy in a larger supercell of 144 atoms", "program": "Our DFT code, after the semilocal runs in VASP 6.6.1, with our own scripts for the search, the relaxations and the size correction", "known_error": "As it's run here, 22 levels of single acceptors were 0.12 eV from measured ones on average, or 29% of their mean depth. It gave no value for 2 more, which may be the harder ones. The tests of the method as it's run here weren't blind: the calculation, and our rules for which values count, were refined after results on those cases had been seen, though nothing was fitted to them."}, "values": {"host_band_gap_eV": 5.71, "stable_charges": [1, -1, -3], "transition_levels": [{"charges": "+1/-1", "above_valence_band_eV": 1.57, "below_conduction_band_eV": 4.14}, {"charges": "-1/-3", "above_valence_band_eV": 5.36, "below_conduction_band_eV": 0.34}], "further_charges_may_be_stable": true}}, "DD-RSH-CAM": {"method": {"name": "DD-RSH-CAM supercell at one k-point, with the atoms relaxed from where r²SCAN left them after a search in PBEsol, and corrected for its size, with r²SCAN's changes of energy in a larger supercell of 144 atoms", "program": "Our DFT code, after the semilocal runs in VASP 6.6.1, with our own scripts for the search, the relaxations and the size correction", "known_error": "As it's run here, 20 levels of single acceptors were 0.53 eV from measured ones on average, or 122% of their mean depth, and mostly too deep. We count that as a miss. It gave no value for 4 more, which may be the harder ones. The tests of the method as it's run here weren't blind: the calculation, and our rules for which values count, were refined after results on those cases had been seen, though nothing was fitted to them."}, "values": {"host_band_gap_eV": 6.64, "stable_charges": [1, -1, -3], "transition_levels": [{"charges": "+1/-1", "above_valence_band_eV": 2.2, "below_conduction_band_eV": 4.44}, {"charges": "-1/-3", "above_valence_band_eV": 5.96, "below_conduction_band_eV": 0.68}], "further_charges_may_be_stable": true}}}, "formation_energy_from_the_elements_in_mid_gap": {"about": "The guest comes from its element at 0 K, and any atom that it replaces returns to its own, so no compound limits their chemical potentials. The Fermi level is in the middle of HSE06's gap, and each method has its own lowest charge there. The elements have r²SCAN's structures and magnetic orders in each method, but for weak moments and moves worth under 0.05 eV, and any change that r²SCAN found in a larger supercell is added in each. Unless it's noted otherwise, the r²SCAN and rev-vdW-DF2 values are VASP's, shifted by our DFT code's difference from it on single points in r²SCAN. The HSE06 value comes from the same code and supercells as its levels, with no dispersion forces. The rev-vdW-DF2 value comes from single points in VASP on r²SCAN's structures and spins, at each charge within 0.5 eV of the lowest in r²SCAN. HSE06's and rev-vdW-DF2's formation energies haven't been checked against measurements. HSE06's value rests on elemental Zr, and a hybrid is poorly suited to a metal with partly filled d bands.", "r²SCAN": {"program": "VASP, shifted towards our DFT code", "charge": -1, "energy_eV": 5.75}, "HSE06": {"program": "our DFT code", "charge": -1, "energy_eV": 5.8, "by_charge_with_fermi_level_at_valence_band_top_eV": {"+1": 5.51, "−1": 8.65, "−3": 19.38}}, "rev-vdW-DF2": {"program": "VASP, shifted towards our DFT code", "charge": -1, "energy_eV": 5.46}, "agreement": {"on_the_sign": "they agree", "spread_eV": 0.34, "spread_as_percent_of_the_mean_size": 6}}, "explaining_quantities": {"about": "These are for the first supercell, and the charges that came out stable, except those whose energy is only an estimate. Each functional relaxes from the last one's structure, and stops once it's predicted to gain under 8 meV more (16 in r²SCAN, after its first step), so distances may be a few hundredths of an Å off its own minimum, or still the last one's. One k-point can split bonds that should be equal, by as much as 6% for a soft centre in a narrow gap, and so a splitting of that size doesn't show a real distortion. A guest's move off its site may be false too. Orbitals are Kohn–Sham ones at the supercell's one k-point, which misses the band edges, and count from that functional's own valence-band top with no correction for the cell's charge, so they aren't transition levels. The nearest atoms needn't all be bonded.", "host_band_edges_on_r²SCAN's_structure_with_the_mean_potentials_aligned": {"r²SCAN": {"valence_band_top_eV": 0.0, "conduction_band_bottom_eV": 4.59}, "HSE06": {"valence_band_top_eV": -0.72, "conduction_band_bottom_eV": 4.99}}, "host_static_permittivity_in_r²SCAN_principal_values": [18.0, 76.2, 76.2], "r²SCAN": {"moments_and_shares": "within VASP's atomic spheres", "nearest_atoms_of_the_replaced_atom_Å": {"O": [2.08, 2.08, 2.08, 2.08, 2.39, 2.39, 2.39, 2.39]}, "by_charge": {"+1": {"nearest_atoms_Å": {"O": [1.88, 1.89, 1.89, 2.01, 2.32, 2.71, 2.73, 2.82]}, "guest_off_its_site_Å": 0.24, "largest_move_of_a_host_atom_Å": 1.35, "the_cell's_moment_μB": 0, "highest_filled_orbital": {"eV": -0.05, "percent_on_the_guest": 0}, "lowest_empty_orbital": {"eV": 4.16, "percent_on_the_guest": 3}}, "-1": {"nearest_atoms_Å": {"O": [1.91, 1.91, 1.91, 1.91, 2.64, 2.64, 2.64, 2.64]}, "guest_off_its_site_Å": 0.0, "largest_move_of_a_host_atom_Å": 0.27, "the_cell's_moment_μB": 0, "highest_filled_orbital": {"eV": -0.09, "percent_on_the_guest": 0}, "lowest_empty_orbital": {"eV": 4.74, "percent_on_the_guest": 0}}, "-3": {"no_atom_moved_in_this_functional": true, "nearest_atoms_Å": {"O": [2.33, 2.34, 2.34, 2.34, 2.52, 2.52, 2.52, 2.54]}, "guest_off_its_site_Å": 0.01, "largest_move_of_a_host_atom_Å": 0.27, "the_cell's_moment_μB": 0, "highest_filled_orbital": {"eV": 3.25, "percent_on_the_guest": 50}, "lowest_empty_orbital": {"eV": 4.74, "percent_on_the_guest": 0}}}}, "HSE06": {"moments_and_shares": "Hirshfeld's and Voronoi's, in our DFT code", "nearest_atoms_of_the_replaced_atom_Å": {"O": [2.07, 2.07, 2.07, 2.07, 2.4, 2.4, 2.4, 2.4]}, "by_charge": {"+1": {"nearest_atoms_Å": {"O": [1.88, 1.88, 2.02, 2.36, 2.75, 2.77, 2.84]}, "guest_off_its_site_Å": 0.23, "largest_move_of_a_host_atom_Å": 1.35, "the_cell's_moment_μB": 0, "highest_filled_orbital": {"eV": -0.06, "percent_on_the_guest": 0}, "lowest_empty_orbital": {"eV": 5.79, "percent_on_the_guest": 2}}, "-1": {"nearest_atoms_Å": {"O": [1.9, 1.9, 1.9, 1.9, 2.66, 2.66, 2.66, 2.66]}, "guest_off_its_site_Å": 0.0, "largest_move_of_a_host_atom_Å": 0.28, "the_cell's_moment_μB": 0, "highest_filled_orbital": {"eV": -0.11, "percent_on_the_guest": 0}, "lowest_empty_orbital": {"eV": 5.89, "percent_on_the_guest": 0}}, "-3": {"nearest_atoms_Å": {"O": [2.38, 2.38, 2.38, 2.38, 2.56, 2.56, 2.56, 2.56]}, "guest_off_its_site_Å": 0.0, "largest_move_of_a_host_atom_Å": 0.32, "the_cell's_moment_μB": 0, "highest_filled_orbital": {"eV": 3.37, "percent_on_the_guest": 45}, "lowest_empty_orbital": {"eV": 5.86, "percent_on_the_guest": 0}}}}, "DD-RSH-CAM": {"moments_and_shares": "Hirshfeld's and Voronoi's, in our DFT code", "nearest_atoms_of_the_replaced_atom_Å": {"O": [2.06, 2.06, 2.06, 2.06, 2.41, 2.41, 2.41, 2.41]}, "by_charge": {"+1": {"nearest_atoms_Å": {"O": [1.86, 2.02, 2.38, 2.75, 2.77, 2.84]}, "guest_off_its_site_Å": 0.22, "largest_move_of_a_host_atom_Å": 1.35, "the_cell's_moment_μB": 0, "highest_filled_orbital": {"eV": -0.07, "percent_on_the_guest": 0}, "lowest_empty_orbital": {"eV": 6.8, "percent_on_the_guest": 2}}, "-1": {"nearest_atoms_Å": {"O": [1.9, 1.9, 1.9, 1.9, 2.67, 2.67, 2.68, 2.68]}, "guest_off_its_site_Å": 0.0, "largest_move_of_a_host_atom_Å": 0.28, "the_cell's_moment_μB": 0, "highest_filled_orbital": {"eV": -0.13, "percent_on_the_guest": 0}, "lowest_empty_orbital": {"eV": 6.82, "percent_on_the_guest": 0}}, "-3": {"nearest_atoms_Å": {"O": [2.41, 2.41, 2.41, 2.41, 2.57, 2.57, 2.57, 2.57]}, "guest_off_its_site_Å": 0.0, "largest_move_of_a_host_atom_Å": 0.36, "the_cell's_moment_μB": 0, "highest_filled_orbital": {"eV": 3.54, "percent_on_the_guest": 48}, "lowest_empty_orbital": {"eV": 6.75, "percent_on_the_guest": 0}}}}}, "structure": {"host": {"relaxed_in": "r²SCAN", "relaxed_by": "our DFT code", "origin_choice": 2, "cell": {"a": 3.601, "c": 5.227}, "sites": [["Zr", "2a", 0.75, 0.25, 0.75], ["O", "4d", 0.25, 0.25, 0.0532]], "starting_structure": "a calculated one from the Materials Project"}, "defect_in_r²SCAN": {"supercell_vectors_Å": [[3.601, 7.202, -5.227], [3.601, 7.202, 5.227], [7.202, -3.601, -5.227]], "the_16_nearest_atoms_from_the_guest_by_charge_Å": {"+1": [["O", -0.18, 1.67, 0.84], ["O", 1.47, 0.04, -1.19], ["O", -0.23, -1.66, 0.86], ["O", -1.75, 0.03, -0.98], ["O", 1.84, -0.07, 1.41], ["O", -2.23, 0.05, 1.54], ["O", -0.17, -2.07, -1.77], ["O", -0.13, 2.19, -1.77], ["O", -1.7, 0.04, -2.48], ["Zr", 1.65, 1.72, 2.41], ["Zr", 3.42, 0.02, -0.15], ["Zr", -0.21, -3.51, -0.16], ["Zr", 1.69, -1.83, 2.5], ["Zr", 1.58, -1.65, -2.71], ["Zr", -0.13, 3.6, -0.15], ["Zr", -1.97, -1.76, 2.48]], "-1": [["O", 0.0, 1.64, 0.97], ["O", 0.0, -1.64, 0.97], ["O", 1.64, 0.0, -0.98], ["O", -1.64, 0.0, -0.98], ["O", -2.05, 0.0, 1.66], ["O", 2.05, 0.0, 1.66], ["O", 0.0, 2.05, -1.67], ["O", 0.0, -2.05, -1.67], ["Zr", 3.52, 0.0, 0.01], ["Zr", 0.0, -3.52, -0.01], ["Zr", -3.52, 0.0, 0.01], ["Zr", 0.0, 3.53, -0.01], ["Zr", 1.79, 1.79, 2.61], ["Zr", -1.8, -1.79, 2.61], ["Zr", 1.79, -1.8, -2.62], ["Zr", -1.79, 1.8, -2.62]], "-3": [["O", -0.01, 1.99, 1.22], ["O", 1.99, 0.01, -1.23], ["O", -1.99, -0.02, -1.23], ["O", 0.01, -2.0, 1.22], ["O", 1.94, -0.01, 1.6], ["O", 0.0, 1.94, -1.61], ["O", -1.94, 0.0, 1.61], ["O", 0.0, -1.96, -1.61], ["Zr", 0.03, 3.55, -0.04], ["Zr", 3.56, -0.04, 0.04], ["Zr", -3.56, 0.03, 0.04], ["Zr", -0.03, -3.57, -0.04], ["Zr", 1.73, 1.78, 2.62], ["Zr", -1.79, 1.72, -2.63], ["Zr", -1.73, -1.8, 2.62], ["Zr", 1.79, -1.74, -2.63]]}}}, "notes": {"on all the methods": ["Charges from +1 to −3 were calculated, in a supercell of 60 atoms whose images lie 9.6 Å apart. There, at one mean-value k-point, away from Γ, VASP relaxed 79 defect structures with PBEsol, and then, with r²SCAN, the best at each charge that the defect held. A relaxation stops, often at its first step in the second functional, once it is predicted to gain under 4 meV more in the first or 8 meV in the second (16 after its first step), and that gain is counted. One that runs out of steps may have up to 50 meV left. The size correction (after Kumagai and Oba) uses a static permittivity of 18 to 76 by axis. Of the structures in PBEsol, 44 began from random distortions, at charges of +1, 0, −1, −2 and −3, and 18 of these came to no usable end. Where PBEsol left other forms near the best there, the lowest few were relaxed in r²SCAN too. Next, two in PBEsol began from the best structure of a nearby charge. Last, at +1, nine in PBEsol began with two of the host's O atoms joined, which led to a lower state at a charge of +1. That stage, with its finds carried to nearby charges, lowered the first supercell's own state by 0.18 eV at +1.", "The search didn't go past a charge of +1, at which two O are bonded to each other. Such a state can often take a further hole, so a higher charge may be stable.", "This Ga has no valence electron left to give once the defect's charge is −1, so at +1 the further holes are on the host's atoms.", "Only the nearest neighbours are listed, so longer bonds may be left out.", "Every value leaves out spin–orbit coupling, which in r²SCAN hardly changes the host's gap.", "The host was relaxed with its symmetry kept. On a coarser k-mesh that both codes took, VASP's gap with the supercell's PAW files differs from our DFT code's in HSE06 by +0.002 eV (+0.0%), and in DD-RSH-CAM by +0.007 eV (+0.1%).", "DD-RSH-CAM's share of exact exchange comes from the electronic permittivity in r²SCAN, and wasn't made self-consistent. Fitted to the screening in the random-phase approximation on r²SCAN's bands, its inverse range is 1.49 Å⁻¹.", "The search can still miss a lower structure. In 91 settled defects of a random sample, twelve further random starting structures at each charge that they held lowered the least energy at some Fermi level by over 0.1 eV in 11, in r²SCAN's first supercell. The median of those falls was 0.4 eV (17% of the gap), and the largest 1.9 eV. Counting unstable charges too, 27 of 424 states fell by over 0.1 eV. This record's values include no such further random structures.", "At a charge of +1, the search's last stage replaced its earlier state, for a gain of under 0.5 eV. That earlier state could still be the lower in a larger supercell or a hybrid.", "To scale any error here, 0.1 eV is 1.8% of this crystal's gap in HSE06. The tests and other runs of ours that the methods' notes cite mostly used earlier builds of the programs."], "on r²SCAN": ["Aligned by the mean electrostatic potential, HSE06's valence-band top lies 0.72 eV below r²SCAN's, and its conduction-band bottom 0.40 eV above r²SCAN's, whose gap is 4.59 eV with the supercell's settings. Unless it is said below, a deep level stays put while those edges move, so its depth changes by that edge's shift.", "With r²SCAN, VASP also relaxed the states that are stable or nearly so in a larger supercell, of 144 atoms whose images lie 12.7 Å apart, and corrected them likewise. That changed their energies by −0.11 eV at +1, −0.06 eV at 0, +0.08 eV at −1, +0.02 eV at −2 and +0.10 eV at −3. The results include those changes, while the structures are the first cell's. Any other charge takes the change of the nearest one that was repeated. Counting from the valence-band top, the first cell alone gave (+1/−1) at 1.32 eV; (−1/−3) at 5.43 eV.", "The level (+1/−1) takes more than one electron at once (negative U), and there the charge 0 lies 0.51 eV higher. The level (−1/−3) takes more than one electron at once (negative U), and there the charge −2 lies 0.41 eV higher.", "At a charge of −1, it has 4 O at 1.91 Å, where Zr had 8 O at 2.07 to 2.40 Å (of which 4 O are now 2.64 Å away). At a charge of +1, it has 5 O at 1.88 to 2.32 Å, where Zr had 8 O at 2.07 to 2.40 Å (of which 3 O are now 2.71 to 2.82 Å away), and one O atom has moved 1.4 Å towards the defect's site, and two O have formed a bond of 1.49 Å. At a charge of −3, it has 8 O at 2.33 to 2.54 Å, where Zr had 8 O at 2.07 to 2.40 Å.", "That near the conduction-band bottom, and at so high a charge, (−1/−3) may not lie in the gap at all, given the error of the correction for the cell's size.", "O₂ is taken as no richer than at 1000 K and 1 bar, and all else is at 0 K. With the Fermi level less than 2.49 eV below the conduction-band bottom its energy is below zero, so it would form until it had pushed the Fermi level back.", "The level (−1/−3) lies inside r²SCAN's own conduction band, and would leave the gap if it moved with that edge to HSE06's. HSE06 often makes so wide a gap too narrow, by a few tenths of an eV or, in the widest, by over 2 eV, so levels may lie further from one edge or both than is given, and one just inside the true gap may be missed. The edges' error also passes into the formation energies of charged states, and of those with a shallow or localised carrier.", "The chemical potentials rest on energies at 0 K in r²SCAN, by our DFT code, of the elements, the host and any competing phases, each relaxed within its symmetry and searched for lower magnetic states in small cells. Those phases were picked from lists of known and predicted crystals by earlier calculations and learned potentials' estimates, so one may have been missed. Unmeasured cells that seem to be only the host with a little of the guest weren't counted.", "Between the charges +1 and −1 this Ga's Bader charge changes by only 0.02 e, so the carriers that make that difference probably lie mostly on the host's atoms."], "on HSE06": ["Our DFT code then relaxed the perfect cell and six of the defect's structures in HSE06, on the same lattice. The perfect cell's atoms moved by up to 0.02 Å, which gained 0.02 eV, and the defect's structures were given the same moves beforehand. The valence-band top and the gap of 5.71 eV are HSE06's by our DFT code for the crystal's own cell, whose atoms were relaxed likewise, but on a k-mesh and with its symmetry kept. That hardly changed the gap.", "At each structure's end our DFT code searched for a lower electronic state, with the net spin free. The atoms were held in that search, so it can miss a state that is lower only once they have moved. For the states that count it found none more than 0.03 eV lower.", "With r²SCAN, VASP also relaxed the states that are stable or nearly so in a larger supercell, of 144 atoms whose images lie 12.7 Å apart, and corrected them likewise. That changed their energies by −0.11 eV at +1, −0.06 eV at 0, +0.08 eV at −1, +0.02 eV at −2 and +0.10 eV at −3. HSE06 wasn't run in that cell, and its energies at those charges are given the same changes. Any other charge takes the change of the nearest one that was repeated.", "As the Fermi level rises through the gap, the defect's charge goes from +1 to −1, then −3. (+1/−1) lies 1.57 eV above the valence-band top and 4.14 eV below the conduction-band bottom. It takes more than one electron at once (negative U), and there the charge 0 lies 0.70 eV higher. (−1/−3) lies 5.36 eV above the valence-band top and 0.34 eV below the conduction-band bottom. It takes more than one electron at once (negative U), and there the charge −2 lies 0.61 eV higher.", "Counting from the valence-band top, the study from r²SCAN's energies, in the same gap, has (+1/−1) at 1.42 eV; (−1/−3) at 5.43 eV.", "At a charge of −1, it has 4 O at 1.90 Å, where Zr had 8 O at 2.07 to 2.41 Å (of which 4 O are now 2.66 Å away). At a charge of −3, it has 8 O at 2.38 to 2.56 Å, where Zr had 8 O at 2.07 to 2.41 Å.", "The defect's own relaxation in HSE06 gained 0.06 eV at +1, 0.07 eV at 0, 0.01 eV at −1, 0.02 eV at −2 and 0.06 eV at −3.", "HSE06 often makes so wide a gap too narrow, by a few tenths of an eV or, in the widest, by over 2 eV, so levels may lie further from one edge or both than is given, and one just inside the true gap may be missed."], "on DD-RSH-CAM": ["Our DFT code then relaxed the perfect cell and six of the defect's structures in DD-RSH-CAM, on the same lattice. The perfect cell's atoms moved by up to 0.03 Å, which gained 0.08 eV, and the defect's structures were given the same moves beforehand. The valence-band top and the gap of 6.64 eV are DD-RSH-CAM's by our DFT code for the crystal's own cell, whose atoms were relaxed likewise, but on a k-mesh and with its symmetry kept. That widened the gap by 0.03 eV. DD-RSH-CAM's share of exact exchange falls from 100% at short range to 20% at long range, which is the inverse of the crystal's electronic permittivity, and is half way between at 0.3 Å. Where a band edge is made of d levels whose shell isn't full, DD-RSH-CAM's gap can be far too wide: by 1 to 3 eV in the monoxides from MnO to NiO (Liu et al., 2020, J. Phys.: Condens. Matter 32, 015502). In our tests it is 0.7 eV too wide in TiO₂, whose shell is empty, and in LiCoO₂, whose cobalt has no moment, it is 6.5 eV where HSE06 gives 4.2.", "At each structure's end our DFT code searched for a lower electronic state, with the net spin free. The atoms were held in that search, so it can miss a state that is lower only once they have moved. For the states that count it found none more than 0.03 eV lower.", "With r²SCAN, VASP also relaxed the states that are stable or nearly so in a larger supercell, of 144 atoms whose images lie 12.7 Å apart, and corrected them likewise. That changed their energies by −0.11 eV at +1, −0.06 eV at 0, +0.08 eV at −1, +0.02 eV at −2 and +0.10 eV at −3. DD-RSH-CAM wasn't run in that cell, and its energies at those charges are given the same changes. Any other charge takes the change of the nearest one that was repeated.", "As the Fermi level rises through the gap, the defect's charge goes from +1 to −1, then −3. (+1/−1) lies 2.20 eV above the valence-band top and 4.44 eV below the conduction-band bottom. It takes more than one electron at once (negative U), and there the charge 0 lies 0.57 eV higher. (−1/−3) lies 5.96 eV above the valence-band top and 0.68 eV below the conduction-band bottom. It takes more than one electron at once (negative U), and there the charge −2 lies 0.71 eV higher.", "Counting from the valence-band top, the study from r²SCAN's energies, in HSE06's gap of 5.7 eV, has (+1/−1) at 1.42 eV; (−1/−3) at 5.43 eV. That puts (+1/−1) 4.29 eV and (−1/−3) 0.27 eV below HSE06's conduction-band bottom.", "At a charge of −1, it has 4 O at 1.90 Å, where Zr had 8 O at 2.06 to 2.42 Å (of which 4 O are now 2.67 Å away). At a charge of +1, it has 5 O at 1.86 to 2.38 Å, where Zr had 8 O at 2.06 to 2.42 Å (of which 3 O are now 2.75 to 2.84 Å away), and one O atom has moved 1.4 Å towards the defect's site, and two O have formed a bond of 1.43 Å. At a charge of −3, it has 8 O at 2.41 to 2.57 Å, where Zr had 8 O at 2.06 to 2.42 Å.", "The defect's own relaxation in DD-RSH-CAM gained 0.10 eV at +1, 0.13 eV at 0, 0.02 eV at −1, 0.04 eV at −2 and 0.14 eV at −3."]}, "run_times": ["HSE06 single point, with a search for lower states, in our DFT code (60 atoms): 11 s on one H200.", "HSE06 relaxation, with a search for lower states, in our DFT code, 6 runs (60 atoms): 10 to 20 s each on one H200.", "HSE06 band edges of the host in our DFT code (6 atoms): 7 s on 16 vCPUs (AMD EPYC).", "HSE06 relaxation of the host's own cell in our DFT code (6 atoms): 18 s on 8 vCPUs (AMD EPYC).", "HSE06 band edges of the host in our DFT code (6 atoms): 16 s on 8 vCPUs (AMD EPYC).", "HSE06 relaxation, with a search for lower states, in our DFT code (60 atoms): 601 s on 8 vCPUs (Intel Xeon).", "DD-RSH-CAM single point, with a search for lower states, in our DFT code (60 atoms): 29 s on one H200.", "DD-RSH-CAM relaxation, with a search for lower states, in our DFT code, 6 runs (60 atoms): 12 to 37 s each on one H200.", "DD-RSH-CAM band edges of the host in our DFT code (6 atoms): 8 s on 16 vCPUs (AMD EPYC).", "DD-RSH-CAM relaxation of the host's own cell in our DFT code (6 atoms): 31 s on 8 vCPUs (Intel Xeon).", "DD-RSH-CAM band edges of the host in our DFT code (6 atoms): 13 s on 8 vCPUs (AMD EPYC).", "DD-RSH-CAM relaxation, with a search for lower states, in our DFT code (60 atoms): 1,193 s on 8 vCPUs (Intel Xeon).", "HSE06 single point of a reference in our DFT code, 2 runs (2 to 4 atoms): 37 to 41 s each on 8 vCPUs (AMD EPYC).", "r²SCAN single point, with a search for lower states, in our DFT code, 4 runs (60 atoms): 27 to 79 s each on 8 vCPUs (AMD EPYC, Intel Xeon).", "r²SCAN single point of a reference in our DFT code, 2 runs (2 to 4 atoms): 4 to 8 s each on 8 vCPUs (AMD EPYC)."]}